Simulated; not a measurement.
{"formula": "La4NiIr", "space_group": "C2/m", "property": "magnetic moments under pressure", "method": {"name": "r²SCAN, from cells of slightly less and more volume with the shape and atoms relaxed, at 0 K", "program": "dft", "known_error": "In our tests of r²SCAN on three strongly magnetic metals, the net moment's fall with pressure was within 12% of the measured one in two of them, but three times too small in YFe₂, and in 29 crystals whose d ln m/d ln V was 1 or more, another meta-GGA found no magnetic order in half, and typically differed by a factor of two in the rest."}, "notes": ["The values leave out spin–orbit coupling."], "caution": "The crystal's structure or ground state is in some doubt; see the notes after the results.", "values": {"log_moment_slope_with_log_volume": -1.28, "hydrostatic_bulk_modulus_GPa": 18.0}, "structure": {"cell": {"a": 12.617, "b": 4.271, "c": 7.318, "beta": 101.28}, "sites": [["La", "4i", 0.1206, 0, 0.3742], ["La", "4i", 0.3824, 0, 0.125], ["Ni", "2a", 0, 0, 0], ["Ir", "2d", 0, 0.5, 0.5]], "relaxed_in": "r²SCAN", "starting_structure": "a calculated one from the Alexandria database"}, "ground_state": {"method": "r²SCAN", "program": "dft", "energy_above_hull_meV_per_atom": 35, "magnetic_order": "ferromagnetic", "kind_of_order_is_decided_in_this_method": false}, "notes_on_the_results": {"notes": ["With 2% less and more volume (steps of 0.02 in ln V), and the shape and atoms relaxed, in the same magnetic order, the pressure changes by +0.37 and −0.35 GPa, which is a bulk modulus of 18.0 GPa. Each 1% of volume changes a by 0.93%, b by −0.04% and c by 0.07%, and the angles too.", "The integral of the spin density's size, which is 0.18 μB per atom, changes by +2.11% when squeezed and by −3.00% when stretched, so d ln m/d ln V is −1.28. The net moment changes by +0.015 and −0.028 μB per formula unit.", "The remaining notes are on the crystal's structure and ground state.", "The magnetic order is undecided, since the lowest states are too close to rank with confidence. DFT often gives a metal weak moments that the real one lacks, so this one's may not be real."]}, "run_times": {"this_property": ["r²SCAN relaxation in a fixed cell, 7 runs (6 atoms, 560 k-points, spin-polarised): from 58 s (2 steps) to 2.4 min (4 steps) on 16 vCPUs, summing to 11 min."]}}